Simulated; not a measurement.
{"formula": "C7H5NO5Sr", "space_group": "P-1", "property": "orbital make-up of the electronic states", "method": {"name": "r²SCAN+rVV10, with Löwdin's projections of the states", "program": "our DFT code", "known_error": "In our tests on 61 crystals, our DFT code and VASP agreed within 0.05 eV on a centre and 1 point on a share nine times in ten, but another choice of orbitals often changes a share by 10 to 60% of itself, and typically moves a centre by 0.1 eV, or by 0.3 for an early metal's d and 0.7 for a metal's p."}, "notes": ["Our DFT code projects the states on free atoms' orbitals, made orthogonal by Löwdin's method, and our own script averages over energy, so counts and shares are approximate.", "A shell's centre is the mean energy of the middle 80% of its filled states, over all its element's atoms, and its marks are the means around their 10% and 90% points. Its count includes its share of the bonds, so a formally empty shell has one too.", "What a shell has below the lowest energy that is counted, as in the 2s bands of N, O and F, is left out, so its count can be short.", "Energies are from the valence-band top, and states are counted down to −12 eV. A shell may have gaps between its marks, so its centre is a mean and needn't be a level. Weight in a distant band can pull a mark far out, and the centre too.", "The shares of the highest filled and the lowest empty state are means over any states that are degenerate with them. Those within 0.3 eV can differ, since a flatter band nearby can outweigh that state.", "The rest of the states lies in shells that aren't named, such as most elements' outer s, or in no orbital, as between the atoms. Most metals' empty p shells aren't projected on, so their neighbours' counts and shares take in part of that weight.", "The empty d shell of Sr is projected on for the shares, and not for the counts.", "The d shell of Sr is wide enough to take in part of the neighbours' states, so its weight in the filled states can be too high.", "The remaining notes are on the crystal's structure and ground state.", "The gap in r²SCAN+rVV10 is typically 20 to 30% too narrow, by our tests."], "structure": {"cell": {"a": 6.377, "b": 6.771, "c": 9.953, "alpha": 94.79, "beta": 92.14, "gamma": 118.1}, "sites": [["Sr", "2i", 0.1872, 0.3731, 0.1173], ["C", "2i", 0.0859, 0.8248, 0.1953], ["C", "2i", 0.1693, 0.8041, 0.3348], ["C", "2i", 0.1934, 0.9584, 0.4428], ["C", "2i", 0.2449, 0.925, 0.5726], ["C", "2i", 0.2754, 0.6069, 0.474], ["C", "2i", 0.2863, 0.7446, 0.5895], ["C", "2i", 0.35, 0.7045, 0.7279], ["O", "2i", 0.0493, 0.9884, 0.181], ["O", "2i", 0.0533, 0.6724, 0.1026], ["O", "2i", 0.298, 0.7976, 0.8282], ["O", "2i", 0.4577, 0.2565, 0.9651], ["O", "2i", 0.4516, 0.586, 0.735], ["N", "2i", 0.213, 0.6311, 0.3497], ["H", "2i", 0.1687, 0.1004, 0.4225], ["H", "2i", 0.2548, 0.0372, 0.6598], ["H", "2i", 0.3155, 0.4697, 0.4838], ["H", "2i", 0.377, 0.1166, 0.9048], ["H", "2i", 0.4472, 0.7714, 0.9645]], "relaxed_in": "r²SCAN+rVV10", "starting_structure": "a measured one from the Crystallography Open Database"}, "values": {"filled_shells": {"C 2p": {"electrons_per_atom": 2.5, "centre_eV": -4.89, "lower_mark_eV": -9.7, "upper_mark_eV": -0.8}, "O 2p": {"electrons_per_atom": 4.8, "centre_eV": -2.67, "lower_mark_eV": -6.5, "upper_mark_eV": -0.3}, "N 2p": {"electrons_per_atom": 3.6, "centre_eV": -3.46, "lower_mark_eV": -9.0, "upper_mark_eV": -0.7}, "H 1s": {"electrons_per_atom": 0.6, "centre_eV": -5.87, "lower_mark_eV": -9.4, "upper_mark_eV": -2.8}}, "shares_within_0.3_eV_of_the_valence_band_top_percent": {"O 2p": 75, "C 2p": 15, "N 2p": 5, "Sr 4d": 1, "the rest": 3}, "shares_within_0.3_eV_of_the_conduction_band_bottom_percent": {"C 2p": 67, "O 2p": 18, "N 2p": 10, "Sr 4d": 1, "the rest": 3}, "shares_of_the_highest_filled_state_percent": {"O 2p": 68, "C 2p": 28, "N 2p": 2, "the rest": 2}, "shares_of_the_lowest_empty_state_percent": {"C 2p": 70, "O 2p": 19, "N 2p": 6, "Sr 4d": 2, "the rest": 3}}, "ground_state": {"method": "r²SCAN+rVV10", "program": "our DFT code", "energy_above_hull_meV_per_atom": 161, "magnetic_order": "none"}, "run_times": {"this_property": ["Our DFT code, r²SCAN+rVV10 single point with density of states, 2 runs (38 atoms, 75 k-points, 600-point k-mesh for the density of states): 1.7 to 1.8 min each on 16 vCPUs (AMD EPYC).", "Of these, the runs added for the analysis of the shells (methods run: r²SCAN+rVV10) used 27 vCPU-minutes.", "Of these, the runs added for the analysis of the band edges (methods run: r²SCAN+rVV10) used 28 vCPU-minutes.", "A calculation may also rest on runs that weren't added for it."]}}